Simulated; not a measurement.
{"material": "amorphous SiO₂/largely crystalline HfO₂ with an oxide layer of 50% Tc and 50% Yb", "family": "dipole layers between amorphous silica and largely crystalline hafnia", "design": {"dopant": "Tc", "codopant": "Yb", "share": 50}, "added_cations_1e14_per_cm2": {"Tc": 3.63, "Yb": 3.63}, "method": "Learned potentials made this structure. NEP89 quenched the two films, and PET-MAD relaxed them, and then, with every mass set to 25 u, melted the middle of the stack at 5000 K, held it at 3200 K for 4.5 ps, cooled it to 1400 K in 9 ps and then to 100 K, and relaxed it. r²SCAN in VASP at 420 eV (PAW, Γ point, dipole correction) then relaxed it for up to 12 steps, towards 0.12 eV/Å. Atoms tagged 0 stayed where the potentials put them, and those tagged 2 moved as one body. A threshold shift is the vacuum step of a blank, which is the same stack with a layer of HfO₂, less this stack's. The learned potential is poor for open 4f shells, so it melted Lu in place of Yb, and only the DFT relaxation tells the two apart. There Yb is trivalent, with its 4f electrons held in the core, so their levels are left out of the gap. In trials with Tc alone, no chain of bonds joined the silica to the hafnia in 8 of 11 cells. The shift of such a cell is that of two separate faces with the oxide between them, and not of a bonded gate stack. Our DFT code has no PAW file of Eu, Gd or Yb with 4f in the core, so VASP calculated these cells. The undoped ones are our DFT code's.", "check_against_measurements": "This method missed its check: for six elements, differences between mean shifts were 0.32 V off, where 0.25 was allowed and predicting no change gives 0.44. That supports a large change's direction, and not its size. The other quantities are unchecked. No measured shift was compared for Tc. No measured shift was compared for Yb.", "limits": "There is no silicon channel, gate metal or fixed charge, and the layer was put at the interface by hand. The potentials have no explicit long-range electrostatics. PET-MAD's energies favour large dipoles more than r²SCAN's do, so it probably exaggerates differences between layers. The slab's free faces can set its gap. The melt's height is fixed by an assumed volume for each oxide, which the added thickness mostly repeats.", "note": "This is one small glass. Its step scatters from glass to glass by 0.6 to 1.2 V, depending on the layer, so only the mean of many is a prediction. A state's shares are of its weight inside VASP's PAW spheres, and another division would give other shares.", "zero_of_the_shifts": "The blank only adds HfO₂ to HfO₂, which should shift nothing, yet its vacuum step lies 0.26 ± 0.05 V from that of the stack with no layer, for an unknown cause. So the zero of these shifts is unsure by about that much, and those from the blank were mostly more negative than the measured ones.", "left_out_of_the_mean_because": "the gap was under 0.2 eV", "r2SCAN": {"vacuum_step_hafnia_less_silica_eV": -3.257, "slab_gap_eV": 0.086, "highest_filled_state_shares": {"O": 0.92, "Si": 0.01, "Hf": 0.0, "Tc": 0.05, "Yb": 0.02}, "lowest_empty_state_shares": {"O": 0.35, "Si": 0.0, "Hf": 0.03, "Tc": 0.57, "Yb": 0.05}, "threshold_shift_V": 1.334, "largest_force_left_eV_per_angstrom": 0.565, "dopants": {"Tc": {"effective_coordination_number": 3.96, "oxygen_bond_angstrom": 1.728, "share_of_its_oxygens_on_Si": 0.0, "share_of_its_oxygens_on_Hf": 0.35}, "Yb": {"effective_coordination_number": 5.1, "oxygen_bond_angstrom": 2.185, "share_of_its_oxygens_on_Si": 0.32, "share_of_its_oxygens_on_Hf": 0.47}}, "Si_O_Si_bridges": 43, "oxygens_on_one_Si": 10, "O_O_bonds": 0}, "structure_from_the_learned_potentials": {"cell_angstrom": [10.5, 10.5, 31.0], "elements": "O O O O O Si O Si O O O O Si O Si O Si O Si O O O O Si O Si Si Si O Si O O O Si O Si Si O Si Si O O Si O O Si O Si O O O O O O O Si Si O O O O Si O O O O O O Si O O Si O O O O Hf O Hf Hf Hf Hf O O O O O O O Hf O O O O O O Hf O Hf Hf O O O O O O Hf O O O O Hf O Hf O O O Hf O Hf O O O O Hf O O O O O Hf Hf Hf O O Hf Hf O O Hf O Hf Hf Hf O Tc O O O O O O O Yb Tc O O O O Tc O O Yb O Yb O O O Tc O Yb O", "tags": "1110100010101001100111111110100100011111110100100011001110100000010000101121112222212122212111212212111121221121212122222211221222121111121121121111111111111111111111111111", "positions_angstrom": [[4.002, 1.824, 10.427], [2.808, 7.847, 10.179], [3.81, 5.491, 20.056], [7.817, 4.798, 8.17], [10.024, 3.284, 12.258], [1.522, 1.25, 6.419], [5.402, 3.393, 7.913], [4.64, 0.647, 6.55], [4.656, 3.348, 19.323], [2.52, 8.545, 5.599], [4.165, 4.657, 9.94], [1.077, 5.396, 6.9], [4.343, 0.462, 9.595], [9.558, 6.74, 8.131], [8.636, 4.002, 7.014], [9.206, 1.2, 9.38], [3.176, 7.683, 11.791], [3.071, 0.876, 6.305], [10.462, 2.067, 8.772], [2.123, 7.093, 18.171], [1.772, 8.041, 12.525], [5.893, 5.501, 11.741], [4.441, 1.039, 12.924], [9.646, 4.798, 11.84], [10.268, 0.76, 11.656], [0.466, 7.177, 12.847], [4.287, 4.74, 18.583], [1.106, 8.886, 6.316], [9.459, 9.867, 15.132], [4.436, 5.568, 5.918], [0.708, 10.421, 5.856], [0.736, 2.689, 10.05], [4.964, 9.688, 5.917], [10.241, 6.297, 6.712], [1.336, 2.779, 5.814], [8.418, 8.028, 11.138], [4.388, 4.95, 11.515], [7.592, 0.719, 11.741], [3.642, 2.085, 12.015], [8.868, 0.456, 10.825], [3.355, 6.074, 11.997], [9.427, 4.938, 10.222], [2.011, 4.146, 6.446], [8.687, 9.388, 10.364], [1.316, 8.785, 7.943], [4.153, 4.334, 8.398], [2.014, 2.071, 12.26], [5.995, 3.208, 6.389], [0.04, 7.7, 5.934], [4.352, 5.691, 7.539], [0.45, 5.65, 12.308], [9.708, 7.842, 12.093], [7.597, 3.036, 6.283], [9.241, 5.176, 6.044], [2.878, 10.288, 9.353], [0.549, 2.183, 11.594], [6.923, 6.247, 12.734], [9.753, 3.099, 7.755], [4.378, 8.416, 12.565], [5.626, 4.54, 5.524], [3.855, 8.33, 7.838], [4.02, 8.399, 6.208], [4.667, 7.1, 5.472], [5.421, 1.825, 5.785], [1.115, 1.322, 7.964], [5.306, 9.982, 10.371], [2.792, 3.655, 7.799], [5.012, 0.698, 8.134], [2.661, 8.774, 8.86], [3.067, 4.83, 5.404], [4.134, 3.601, 12.345], [8.626, 5.834, 9.1], [3.854, 8.054, 19.645], [9.128, 2.918, 21.584], [2.187, 1.914, 25.595], [2.217, 2.083, 18.188], [3.932, 9.486, 21.476], [0.488, 0.012, 19.917], [7.437, 8.312, 25.168], [2.186, 5.725, 24.072], [0.437, 8.313, 25.17], [0.437, 3.061, 25.17], [7.437, 6.838, 23.78], [0.368, 2.691, 19.804], [0.436, 9.563, 23.586], [2.232, 8.209, 21.671], [0.438, 1.59, 23.78], [5.688, 7.166, 25.594], [0.437, 4.313, 23.587], [2.11, 6.757, 20.29], [9.185, 9.606, 25.541], [0.315, 7.716, 20.051], [2.106, 5.433, 21.948], [7.406, 5.42, 20.196], [9.186, 1.914, 25.594], [9.049, 8.174, 21.758], [3.938, 8.311, 25.171], [7.436, 1.589, 23.78], [1.235, 3.773, 18.073], [5.686, 5.725, 24.072], [5.795, 2.85, 21.505], [3.038, 4.632, 17.623], [5.638, 0.164, 21.959], [7.365, 0.23, 19.97], [2.186, 7.165, 25.596], [9.212, 0.155, 21.92], [5.686, 0.476, 24.069], [9.187, 7.164, 25.595], [3.863, 0.36, 19.949], [10.363, 7.95, 17.022], [3.935, 4.311, 23.589], [0.388, 9.269, 21.514], [7.436, 9.562, 23.584], [5.796, 6.702, 20.151], [3.935, 9.561, 23.587], [2.147, 0.205, 21.94], [2.184, 9.606, 25.544], [2.186, 0.476, 24.07], [0.437, 6.839, 23.781], [9.187, 0.477, 24.069], [5.686, 1.916, 25.595], [5.686, 4.357, 25.546], [7.641, 2.941, 19.249], [5.571, 8.187, 21.54], [7.436, 3.061, 25.17], [3.937, 1.589, 23.781], [5.616, 5.466, 21.918], [3.936, 6.838, 23.784], [7.434, 4.312, 23.587], [2.184, 4.356, 25.547], [4.093, 4.003, 21.502], [9.187, 5.726, 24.071], [7.322, 9.394, 21.448], [7.427, 7.911, 19.822], [5.179, 8.507, 17.456], [7.454, 3.977, 21.561], [2.039, 1.313, 19.993], [9.186, 4.355, 25.543], [5.45, 5.8, 18.255], [9.052, 6.78, 20.322], [5.687, 9.607, 25.543], [0.499, 4.002, 21.426], [1.277, 6.71, 16.176], [3.937, 3.061, 25.171], [5.716, 1.033, 17.344], [9.079, 9.092, 16.56], [7.183, 7.862, 12.237], [0.859, 5.112, 19.702], [0.722, 4.926, 16.5], [6.149, 2.23, 14.918], [2.705, 9.851, 17.601], [0.438, 7.122, 14.478], [7.911, 6.942, 10.028], [5.434, 7.833, 15.311], [5.26, 1.02, 15.645], [2.395, 2.901, 21.305], [5.671, 9.926, 14.881], [7.218, 4.023, 16.636], [3.306, 7.53, 16.042], [3.447, 8.383, 17.764], [8.955, 5.5, 18.216], [8.324, 5.4, 12.61], [9.212, 1.283, 20.088], [3.634, 1.398, 15.633], [5.668, 1.443, 19.66], [7.592, 8.255, 16.34], [6.366, 6.401, 14.229], [8.964, 10.276, 17.779], [8.305, 3.939, 17.89], [9.67, 2.983, 17.402], [5.832, 10.076, 12.304], [9.385, 5.453, 21.845]]}, "structure_after_r2SCAN": {"cell_angstrom": [10.5, 10.5, 31.0], "elements": "O O O O O Si O Si O O O O Si O Si O Si O Si O O O O Si O Si Si Si O Si O O O Si O Si Si O Si Si O O Si O O Si O Si O O O O O O O Si Si O O O O Si O O O O O O Si O O Si O O O O Hf O Hf Hf Hf Hf O O O O O O O Hf O O O O O O Hf O Hf Hf O O O O O O Hf O O O O Hf O Hf O O O Hf O Hf O O O O Hf O O O O O Hf Hf Hf O O Hf Hf O O Hf O Hf Hf Hf O Tc O O O O O O O Yb Tc O O O O Tc O O Yb O Yb O O O Tc O Yb O", "tags": "1110100010101001100111111110100100011111110100100011001110100000010000101121112222212122212111212212111121221121212122222211221222121111121121121111111111111111111111111111", "positions_angstrom": [[3.986, 1.831, 10.408], [2.754, 7.847, 10.2], [3.646, 5.333, 20.078], [7.817, 4.798, 8.17], [9.995, 3.296, 12.286], [1.522, 1.25, 6.419], [5.402, 3.393, 7.913], [4.64, 0.647, 6.55], [4.505, 3.198, 19.341], [2.52, 8.545, 5.599], [4.145, 4.673, 9.944], [1.077, 5.396, 6.9], [4.329, 0.462, 9.579], [9.558, 6.74, 8.131], [8.636, 4.002, 7.014], [9.195, 1.205, 9.352], [3.106, 7.654, 11.774], [3.071, 0.876, 6.305], [10.462, 2.067, 8.772], [1.895, 6.977, 18.118], [1.77, 7.982, 12.64], [5.935, 5.487, 11.708], [4.404, 1.028, 12.879], [9.616, 4.808, 11.857], [10.204, 0.777, 11.657], [0.39, 7.169, 12.818], [4.132, 4.586, 18.606], [1.106, 8.886, 6.316], [9.465, 10.116, 15.177], [4.436, 5.568, 5.918], [0.708, 10.421, 5.856], [0.701, 2.697, 10.067], [4.964, 9.688, 5.917], [10.241, 6.297, 6.712], [1.336, 2.779, 5.814], [8.379, 8.05, 11.078], [4.426, 4.938, 11.501], [7.524, 0.903, 11.671], [3.606, 2.096, 11.984], [8.81, 0.522, 10.796], [3.419, 6.082, 12.04], [9.375, 4.942, 10.254], [2.011, 4.146, 6.446], [8.544, 9.461, 10.38], [1.316, 8.785, 7.943], [4.153, 4.334, 8.398], [1.985, 2.088, 12.252], [5.995, 3.208, 6.389], [0.04, 7.7, 5.934], [4.352, 5.691, 7.539], [0.446, 5.649, 12.28], [9.738, 7.862, 11.938], [7.597, 3.036, 6.283], [9.241, 5.176, 6.044], [2.869, 10.282, 9.365], [0.508, 2.192, 11.603], [6.908, 6.278, 12.73], [9.753, 3.099, 7.755], [4.293, 8.423, 12.601], [5.626, 4.54, 5.524], [3.855, 8.33, 7.838], [4.02, 8.399, 6.208], [4.667, 7.1, 5.472], [5.421, 1.825, 5.785], [1.115, 1.322, 7.964], [5.264, 9.98, 10.41], [2.792, 3.655, 7.799], [5.012, 0.698, 8.134], [2.661, 8.774, 8.86], [3.067, 4.83, 5.404], [4.146, 3.598, 12.335], [8.626, 5.834, 9.1], [3.778, 7.878, 19.46], [8.963, 2.739, 21.552], [2.017, 1.715, 25.584], [2.031, 1.954, 18.174], [3.775, 9.368, 21.491], [0.358, -0.152, 19.934], [7.267, 8.113, 25.157], [2.015, 5.527, 24.062], [0.266, 8.114, 25.16], [0.267, 2.863, 25.159], [7.267, 6.64, 23.769], [0.193, 2.54, 19.781], [0.266, 9.365, 23.575], [2.129, 8.06, 21.55], [0.267, 1.392, 23.77], [5.518, 6.968, 25.583], [0.267, 4.114, 23.577], [1.934, 6.573, 20.237], [9.014, 9.407, 25.531], [0.14, 7.526, 20.089], [1.906, 5.292, 21.938], [7.251, 5.25, 20.252], [9.016, 1.715, 25.583], [8.876, 8.002, 21.77], [3.767, 8.113, 25.161], [7.266, 1.39, 23.769], [1.054, 3.657, 18.043], [5.516, 5.526, 24.061], [5.635, 2.667, 21.476], [2.868, 4.488, 17.672], [5.479, -0.021, 21.982], [7.168, 0.066, 19.975], [2.016, 6.966, 25.586], [9.043, -0.036, 21.897], [5.516, 0.277, 24.059], [9.016, 6.966, 25.585], [3.694, 0.22, 19.96], [10.094, 8.035, 17.046], [3.764, 4.113, 23.578], [0.234, 9.099, 21.507], [7.266, 9.364, 23.574], [5.652, 6.503, 20.177], [3.764, 9.363, 23.576], [1.979, 0.037, 21.951], [2.014, 9.408, 25.534], [2.016, 0.278, 24.06], [0.267, 6.641, 23.77], [9.016, 0.278, 24.058], [5.516, 1.717, 25.584], [5.516, 4.158, 25.536], [7.502, 2.771, 19.201], [5.353, 8.027, 21.485], [7.266, 2.862, 25.16], [3.767, 1.391, 23.771], [5.433, 5.276, 21.93], [3.766, 6.639, 23.773], [7.264, 4.114, 23.576], [2.013, 4.158, 25.536], [3.948, 3.815, 21.5], [9.017, 5.527, 24.061], [7.154, 9.228, 21.438], [7.258, 7.734, 19.852], [4.884, 8.294, 16.976], [7.302, 3.773, 21.573], [1.876, 1.178, 19.961], [9.016, 4.156, 25.533], [5.302, 5.643, 18.303], [8.881, 6.609, 20.361], [5.517, 9.408, 25.533], [0.333, 3.834, 21.414], [0.888, 6.699, 16.178], [3.766, 2.862, 25.161], [5.43, 0.912, 17.307], [9.014, 9.405, 16.615], [7.185, 7.882, 12.223], [0.699, 4.947, 19.692], [0.506, 4.874, 16.546], [5.809, 2.262, 14.958], [2.603, 9.648, 17.651], [0.161, 7.118, 14.434], [7.874, 6.957, 9.991], [4.735, 7.841, 14.638], [4.978, 0.969, 15.597], [2.228, 2.757, 21.29], [5.43, 9.909, 14.805], [7.058, 3.943, 16.632], [2.851, 7.383, 15.901], [3.324, 8.15, 17.671], [8.8, 5.304, 18.304], [8.331, 5.456, 12.678], [9.058, 1.081, 20.028], [3.327, 1.225, 15.566], [5.491, 1.278, 19.576], [7.465, 8.778, 16.421], [6.205, 6.508, 14.159], [9.014, 10.598, 17.87], [8.151, 3.78, 17.863], [9.512, 2.872, 17.317], [5.903, 10.151, 12.283], [9.228, 5.27, 21.861]]}, "run_times": ["melt and quench of 2 cells with the learned potential PET-MAD, 64 runs (172 atoms): 3,918 to 6,129 s each on 4 vCPUs (AMD EPYC).", "r²SCAN relaxation in VASP, 125 runs (172 atoms): 1,512 to 23,569 s each on 16 vCPUs (AMD EPYC, Intel Xeon).", "HSE06 single point in VASP, 4 runs (172 atoms): 1,584 to 2,868 s each on 16 vCPUs (AMD EPYC).", "r²SCAN relaxation in VASP, with no result as it passed its time limit, 2 runs: 24,004 s each on 16 vCPUs (AMD EPYC)."]}